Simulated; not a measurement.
{"formula": "Mg2FeRh3", "space_group": "P4/mmm", "property": "magnetic moments under pressure", "method": {"name": "r²SCAN, from cells of slightly less and more volume with the shape and atoms relaxed, at 0 K", "program": "dft", "known_error": "In our tests of r²SCAN on three strongly magnetic metals, the net moment's fall with pressure was within 12% of the measured one in two of them, but three times too small in YFe₂, and in 29 crystals whose d ln m/d ln V was 1 or more, another meta-GGA found no magnetic order in half, and typically differed by a factor of two in the rest."}, "notes": ["The remaining notes are on the crystal's structure and ground state.", "r²SCAN puts the magnetic metals Cr, Fe and Co too low in energy beside many of their compounds, so one that has been made can seem unstable, most of all where that element is among its competing phases.", "r²SCAN can give a metal moments that are too large, or that the real one lacks, and can choose the wrong order."], "values": {"log_moment_slope_with_log_volume": 0.36, "hydrostatic_bulk_modulus_GPa": 148}, "structure": {"cell": {"a": 3.056, "c": 9.166}, "sites": [["Mg", "2g", 0, 0, 0.3322], ["Fe", "1a", 0, 0, 0], ["Rh", "1d", 0.5, 0.5, 0.5], ["Rh", "2h", 0.5, 0.5, 0.1548]], "relaxed_in": "r²SCAN", "starting_structure": "a calculated one from the Alexandria database"}, "ground_state": {"method": "r²SCAN", "program": "dft", "energy_above_hull_meV_per_atom": 1, "magnetic_order": "antiferromagnetic"}, "notes_on_the_results": {"notes": ["With 2% less and more volume (steps of 0.02 in ln V), and the shape and atoms relaxed, in the same magnetic order, the pressure changes by +3.11 and −2.82 GPa, which is a bulk modulus of 148 GPa. Each 1% of volume changes a by 0.29% and c by 0.41%.", "The integral of the spin density's size, which is 0.88 μB per atom, changes by −0.72% when squeezed and by +0.72% when stretched, so d ln m/d ln V is 0.36."]}, "run_times": {"this_property": ["r²SCAN relaxation in a fixed cell, 5 runs (12 atoms, 512 k-points, spin-polarised): from 19 s (2 steps) to 31 s (4 steps) on 16 vCPUs (AMD EPYC), summing to 2.1 min."]}}